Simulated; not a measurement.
{"formula": "La8MgAg2", "space_group": "C2/m", "property": "electric field gradients and quadrupole couplings", "method": {"name": "r²SCAN", "program": "dft", "known_error": "In our tests on 74 crystals, 83 quadrupole couplings of various elements lay typically 10% from the measured ones, and within 25% four times in five, though small ones can be far off."}, "notes": ["The gradients are for atoms at rest. Vzz is the tensor's principal value of largest size. A coupling is the size of eQVzz/h, for the isotope's tabulated quadrupole moment Q (Stone, IAEA, INDC(NDS)-0833, 2021). A site's number counts its element's sites in the structure's order."], "caution": "Some of these results are doubtful; see the notes after them.", "structure": {"cell": {"a": 16.883, "b": 5.598, "c": 8.898, "beta": 120.88}, "sites": [["La", "4i", 0.0985, 0, 0.4606], ["La", "4i", 0.1842, 0, 0.9602], ["La", "4i", 0.3536, 0, 0.787], ["La", "4i", 0.4286, 0, 0.2705], ["Mg", "2a", 0, 0, 0], ["Ag", "4i", 0.2715, 0, 0.3732]], "relaxed_in": "r²SCAN", "starting_structure": "a calculated one from the Alexandria database"}, "values": {"sites": {"La1": {"Vzz_1e21_V_per_m2": -4.66, "asymmetry": 0.6, "Vzz_axis": "along its bonds to Ag and La", "isotope": "139La", "quadrupole_coupling_size_MHz": 23.2, "highest_NQR_line_MHz": 4.79}, "La2": {"Vzz_1e21_V_per_m2": 14.3, "asymmetry": 0.5, "Vzz_axis": "along b", "isotope": "139La", "quadrupole_coupling_size_MHz": 71.1, "highest_NQR_line_MHz": 14.8}, "La3": {"Vzz_1e21_V_per_m2": 5.04, "asymmetry": 0.02, "Vzz_axis": "at 63° to its shortest bond (to Ag)", "isotope": "139La", "quadrupole_coupling_size_MHz": 25.1, "highest_NQR_line_MHz": 5.38}, "La4": {"Vzz_1e21_V_per_m2": -11.9, "asymmetry": 0.03, "Vzz_axis": "at 15° to its shortest bond (to Ag)", "isotope": "139La", "quadrupole_coupling_size_MHz": 59.1, "highest_NQR_line_MHz": 12.7}, "Mg": {"Vzz_1e21_V_per_m2": 0.76, "asymmetry": 0.46, "isotope": "25Mg", "quadrupole_coupling_size_MHz": 3.64, "highest_NQR_line_MHz": 1.05}, "Ag": {"Vzz_1e21_V_per_m2": 2.68, "asymmetry": 0.83}}}, "ground_state": {"method": "r²SCAN", "program": "dft", "energy_above_hull_meV_per_atom": 28, "magnetic_order": "none"}, "notes_on_the_results": {"notes": ["At Mg and Ag, a coarser mesh of k-points may change the gradient by up to a quarter, or by 0.04 × 10²¹ V/m² where it is small.", "Where the asymmetry is near 1, Vzz's sign and axis say little."]}, "run_times": {"this_property": ["r²SCAN single point with electric field gradients, 2 runs (11 atoms): 14 s (240 k-points) and 27 s (560 k-points) on 16 vCPUs (AMD EPYC)."]}}